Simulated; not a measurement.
{"formula": "B2SeS2", "space_group": "I4_1md", "property": "elastic stiffness", "method": {"name": "r²SCAN, from the stresses under strains of about 1% with the atoms relaxed, at 0 K", "program": "dft", "known_error": "In our tests of r²SCAN on semiconductors and insulators without moments, the bulk modulus was typically 6% from the measured one (167 crystals), and the shear modulus 4%, mostly too high (57)."}, "notes": ["The constants are the independent ones, in Voigt's notation, with x along a and y in the plane of a and b.", "The first three moduli are a polycrystal's, as Hill's means of Reuss's and Voigt's bounds, and they give the sound speeds and the Debye temperature. The hydrostatic bulk modulus is a single crystal's, in the limit of zero pressure. The minimum conductivity is Cahill's estimate of what vibrations alone would carry in the same solid fully disordered, at high temperature, and isn't the crystal's.", "An elastically stable crystal can still have unstable vibrations.", "The remaining notes are on the crystal's structure and ground state.", "The gap in r²SCAN is typically 20 to 30% too narrow, by our tests."], "values": {"bulk_modulus_GPa": 76.8, "shear_modulus_GPa": 66.8, "young_modulus_GPa": 155, "poisson_ratio": 0.16, "elastically_stable": true, "elastic_constants_GPa": {"C11": 207, "C12": 20.1, "C13": 27.0, "C33": 138, "C44": 69.3, "C66": 45.7}, "density_g_per_cm3": 3.44, "hydrostatic_bulk_modulus_GPa": 75.7, "bulk_modulus_bounds_GPa": [75.7, 77.9], "shear_modulus_bounds_GPa": [64.9, 68.8], "universal_anisotropy_index": 0.32, "bulk_over_shear_modulus": 1.15, "young_moduli_along_x_y_z_GPa": [201, 201, 132], "linear_compressibilities_along_x_y_z_per_TPa": [3.72, 3.72, 5.78], "longitudinal_sound_speed_km_per_s": 6.94, "transverse_sound_speed_km_per_s": 4.41, "mean_sound_speed_km_per_s": 4.85, "debye_temperature_K": 574, "minimum_lattice_thermal_conductivity_W_per_m_K": 1.4}, "structure": {"cell": {"a": 6.008, "c": 8.811}, "sites": [["B", "8b", 0, 0.2235, 0], ["Se", "4a", 0, 0, 0.6168], ["S", "8b", 0, 0.2641, 0.2163]], "relaxed_in": "r²SCAN", "starting_structure": "a calculated one from the Alexandria database"}, "ground_state": {"method": "r²SCAN", "program": "dft", "energy_above_hull_meV_per_atom": 59, "magnetic_order": "none"}, "run_times": {"this_property": ["r²SCAN relaxation in a fixed cell for the elastic constants, 2 runs (10 atoms, 5×5×5 k-mesh, 4 steps): 11 to 15 s each on 16 vCPUs (AMD EPYC).", "r²SCAN relaxation in a fixed cell for the elastic constants, 3 runs (10 atoms, 5×5×5 k-mesh): from 8 s (1 step) to 30 s (5 steps) on 4 vCPUs (AMD EPYC), summing to 64 s.", "Together these used 11 vCPU-minutes."]}}